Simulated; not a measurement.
{"material": "amorphous SiO₂/largely crystalline HfO₂ with an oxide layer of 75% Pr and 25% Sr", "family": "dipole layers between amorphous silica and largely crystalline hafnia", "design": {"dopant": "Sr", "codopant": "Pr", "share": 75}, "added_cations_1e14_per_cm2": {"Pr": 5.44, "Sr": 1.81}, "method": "Learned potentials made this structure. NEP89 quenched the two films, and PET-MAD relaxed them, and then, with every mass set to 25 u, melted the middle of the stack at 5000 K, held it at 3200 K for 4.5 ps, cooled it to 1400 K in 9 ps and then to 100 K, and relaxed it. r²SCAN in our DFT code at 500 eV (PAW, Γ point, dipole correction) then relaxed it for up to 12 steps, towards 0.12 eV/Å. Atoms tagged 0 stayed where the potentials put them, and those tagged 2 moved as one body. The undoped stacks' and crystalline oxides' values were calculated beforehand in our DFT code, with the same PAW files. A threshold shift is the vacuum step of a blank, which is the same stack with a layer of HfO₂, less this stack's. The learned potential is poor for open 4f shells, so it melted La in place of Pr, and only the DFT relaxation tells the two apart. There Pr is trivalent, with its 4f electrons held in the core, so their levels are left out of the gap.", "check_against_measurements": "This method missed its check: for six elements, differences between mean shifts were 0.32 V off, where 0.25 was allowed and predicting no change gives 0.44. That supports a large change's direction, and not its size. The other quantities are unchecked. No measured shift was compared for Pr. Measured with Sr alone, in other stacks: the most negative of five caps of unknown dose (Kirsch et al., Applied Physics Letters, 2008), whose shifts were 0.25 to 0.6 V in size (Sivasubramani et al., VLSI Symposium 2007).", "limits": "There is no silicon channel, gate metal or fixed charge, and the layer was put at the interface by hand. The potentials have no explicit long-range electrostatics. PET-MAD's energies favour large dipoles more than r²SCAN's do, so it probably exaggerates differences between layers. The slab's free faces can set its gap. The melt's height is fixed by an assumed volume for each oxide, which the added thickness mostly repeats.", "note": "This is one small glass. Its step scatters from glass to glass by 0.6 to 1.2 V, depending on the layer, so only the mean of many is a prediction. A state's shares are as our DFT code divides it among the atoms, and another division would give other shares.", "caution": "Some of these results are doubtful; see the notes after them.", "zero_of_the_shifts": "The blank only adds HfO₂ to HfO₂, which should shift nothing, yet its vacuum step lies 0.26 ± 0.05 V from that of the stack with no layer, for an unknown cause. So the zero of these shifts is unsure by about that much, and those from the blank were mostly more negative than the measured ones.", "threshold_shift_of_all_cells_V": {"mean": -0.801, "standard_error": 0.067, "cells": 128, "mean_from_the_stack_with_no_layer": -0.536}, "r2SCAN": {"vacuum_step_hafnia_less_silica_eV": 0.555, "slab_gap_eV": 3.309, "highest_filled_state_shares": {"Si": 0.0, "O": 0.95, "Hf": 0.05, "Pr": 0.0, "Sr": 0.0}, "lowest_empty_state_shares": {"Si": 0.34, "O": 0.62, "Hf": 0.0, "Pr": 0.02, "Sr": 0.02}, "threshold_shift_V": -2.083, "largest_force_left_eV_per_angstrom": 0.217, "dopants": {"Pr": {"effective_coordination_number": 5.14, "oxygen_bond_angstrom": 2.381, "share_of_its_oxygens_on_Si": 0.5, "share_of_its_oxygens_on_Hf": 0.54}, "Sr": {"effective_coordination_number": 4.37, "oxygen_bond_angstrom": 2.493, "share_of_its_oxygens_on_Si": 0.5, "share_of_its_oxygens_on_Hf": 0.38}}, "Si_O_Si_bridges": 42, "oxygens_on_one_Si": 12, "O_O_bonds": 0}, "structure_from_the_learned_potentials": {"cell_angstrom": [10.5, 10.5, 30.0], "elements": "Si O O O O O O O O O Si O Si O O Si Si Si O O O O Si O O O O O Si O O Si O O O Si Si O O O O O O O O Si O Si O O Si Si Si O Si Si Si Si O O Si O O Si O O O Si O O Si O O O Hf Hf Hf O O Hf Hf O O O O Hf O O O Hf O O Hf O O O Hf O O Hf Hf Hf O Hf O O O O Hf O Hf O O O Hf Hf O O O O Hf O Hf O Hf O O O O Hf O O O O O O O Hf O O O O Hf Hf Pr Pr Sr O Pr Pr O O O O O O O O Pr Sr O Pr O", "tags": "1011111110001011000010010010010011111100010010001011111110001100110001112112111111112222111212121212212112212222211121222121221212221121112112221111111111111111111", "positions_angstrom": [[5.901, 5.207, 12.708], [1.604, 3.578, 8.89], [8.885, 1.271, 10.357], [0.418, 5.399, 10.252], [10.03, 3.138, 12.0], [8.314, 9.539, 9.953], [2.115, 1.686, 12.894], [5.45, 5.242, 11.125], [4.972, 9.878, 11.144], [5.848, 6.997, 9.253], [1.526, 3.075, 7.357], [8.261, 9.441, 5.626], [1.825, 5.299, 9.45], [1.726, 1.472, 7.292], [2.583, 5.888, 15.983], [8.834, 5.978, 13.383], [8.939, 3.014, 6.272], [4.393, 4.19, 7.299], [9.164, 0.213, 7.749], [5.529, 4.785, 6.241], [5.688, 1.206, 13.051], [5.599, 0.946, 6.455], [9.341, 0.075, 6.132], [9.508, 4.644, 14.093], [7.541, 5.536, 7.81], [2.897, 3.779, 6.694], [7.456, 10.066, 12.325], [0.413, 10.182, 5.87], [8.28, 0.438, 9.07], [0.908, 8.977, 16.255], [4.138, 5.215, 8.532], [7.196, 8.347, 6.258], [0.396, 7.99, 10.155], [5.054, 6.162, 13.664], [2.852, 0.73, 10.163], [1.735, 1.968, 14.403], [1.663, 8.164, 9.13], [5.695, 3.725, 13.326], [1.435, 9.415, 8.11], [3.192, 10.084, 6.221], [8.231, 4.339, 5.569], [3.076, 5.801, 10.504], [5.116, 2.912, 7.995], [6.744, 0.899, 8.784], [9.792, 6.688, 12.23], [7.1, 5.345, 6.251], [7.702, 2.66, 7.296], [7.386, 6.855, 8.754], [3.009, 8.564, 10.012], [7.171, 6.848, 5.571], [9.985, 6.697, 10.611], [4.695, 5.902, 9.88], [5.823, 10.17, 12.55], [10.047, 10.245, 12.15], [3.859, 10.048, 9.945], [9.518, 3.077, 13.475], [8.692, 10.35, 11.334], [1.708, 10.411, 6.853], [7.702, 8.119, 7.788], [9.097, 1.572, 5.48], [6.389, 2.371, 13.926], [0.05, 2.247, 14.459], [4.488, 10.1, 8.45], [6.295, 1.896, 7.593], [8.528, 6.684, 9.903], [8.571, 7.097, 14.483], [5.653, 8.899, 6.276], [4.717, 10.113, 6.841], [10.487, 3.394, 6.783], [1.806, 6.644, 8.45], [2.189, 9.62, 15.395], [1.904, 9.032, 13.918], [4.682, 6.003, 24.519], [8.85, 6.082, 20.705], [5.22, 5.929, 18.927], [6.121, 9.506, 22.993], [2.088, 7.418, 17.106], [6.362, 5.993, 20.79], [3.94, 4.152, 18.571], [7.676, 0.724, 20.378], [2.612, 7.692, 20.426], [6.479, 1.062, 18.637], [6.355, 2.449, 20.889], [6.444, 4.169, 18.894], [2.24, 6.005, 24.468], [0.87, 2.506, 22.987], [9.933, 9.505, 24.519], [5.006, 0.756, 22.701], [6.39, 7.668, 18.79], [5.092, 2.56, 19.28], [1.053, 0.727, 18.972], [10.255, 7.756, 22.705], [7.672, 7.796, 20.374], [5.007, 7.754, 22.706], [3.636, 7.403, 18.489], [10.256, 4.256, 22.703], [10.34, 2.488, 19.134], [2.24, 2.506, 24.461], [8.896, 9.544, 20.777], [8.787, 4.254, 24.096], [6.124, 2.505, 22.998], [7.798, 4.306, 20.397], [9.933, 6.005, 24.519], [10.314, 9.531, 19.368], [6.377, 9.571, 20.757], [5.006, 4.254, 22.705], [2.282, 0.753, 22.506], [3.426, 8.962, 16.232], [0.872, 6.006, 22.993], [2.24, 9.509, 24.466], [3.534, 4.253, 24.093], [7.491, 2.508, 24.475], [7.534, 4.251, 22.512], [9.949, 2.517, 17.138], [2.527, 4.248, 20.312], [10.276, 6.099, 19.221], [7.534, 0.761, 22.512], [9.045, 0.574, 18.764], [7.533, 7.755, 22.511], [4.681, 9.504, 24.517], [3.534, 0.754, 24.091], [9.221, 4.388, 18.903], [6.121, 6.004, 22.995], [3.705, 5.94, 20.496], [3.535, 7.754, 24.094], [7.491, 9.509, 24.466], [1.123, 9.518, 20.923], [2.284, 4.257, 22.507], [3.578, 9.461, 20.35], [8.786, 7.755, 24.095], [9.935, 2.504, 24.516], [10.255, 0.755, 22.701], [0.295, 6.342, 17.223], [6.089, 2.371, 15.498], [4.682, 2.503, 24.52], [8.854, 2.468, 20.524], [3.666, 2.585, 20.72], [2.514, 0.793, 20.358], [7.491, 6.006, 24.468], [1.214, 7.915, 18.972], [1.144, 5.989, 20.787], [2.284, 7.755, 22.511], [0.871, 9.505, 22.991], [8.787, 0.755, 24.096], [4.952, 9.551, 18.536], [9.79, 9.117, 14.401], [3.476, 7.844, 12.695], [2.047, 0.727, 15.406], [0.952, 1.608, 11.031], [8.032, 1.339, 16.715], [1.207, 4.149, 18.759], [1.146, 2.538, 20.832], [2.387, 3.264, 15.091], [8.131, 9.841, 15.642], [9.169, 7.847, 18.912], [5.486, 5.976, 16.865], [7.489, 5.497, 12.637], [5.347, 9.072, 13.582], [4.394, 4.439, 15.773], [6.37, 7.792, 15.446], [3.814, 1.05, 18.74], [0.616, 4.332, 16.306], [8.034, 2.409, 13.744]]}, "structure_after_r2SCAN": {"cell_angstrom": [10.5, 10.5, 30.0], "elements": "Si O O O O O O O O O Si O Si O O Si Si Si O O O O Si O O O O O Si O O Si O O O Si Si O O O O O O O O Si O Si O O Si Si Si O Si Si Si Si O O Si O O Si O O O Si O O Si O O O Hf Hf Hf O O Hf Hf O O O O Hf O O O Hf O O Hf O O O Hf O O Hf Hf Hf O Hf O O O O Hf O Hf O O O Hf Hf O O O O Hf O Hf O Hf O O O O Hf O O O O O O O Hf O O O O Hf Hf Pr Pr Sr O Pr Pr O O O O O O O O Pr Sr O Pr O", "tags": "1011111110001011000010010010010011111100010010001011111110001100110001112112111111112222111212121212212112212222211121222121221212221121112112221111111111111111111", "positions_angstrom": [[5.863, 5.254, 12.653], [1.604, 3.578, 8.89], [8.92, 1.324, 10.29], [0.37, 5.408, 10.219], [9.774, 3.202, 11.94], [8.324, 9.575, 9.995], [2.179, 2.441, 12.784], [5.396, 5.426, 11.117], [4.997, 9.994, 11.161], [5.848, 6.997, 9.253], [1.526, 3.075, 7.357], [8.261, 9.441, 5.626], [1.786, 5.315, 9.442], [1.726, 1.472, 7.292], [2.489, 6.685, 15.62], [8.778, 6.226, 13.359], [8.939, 3.014, 6.272], [4.393, 4.19, 7.299], [9.164, 0.213, 7.749], [5.529, 4.785, 6.241], [5.642, 1.166, 13.274], [5.599, 0.946, 6.455], [9.341, 0.075, 6.132], [9.369, 4.826, 14.03], [7.541, 5.536, 7.81], [2.897, 3.779, 6.694], [7.468, 10.244, 12.321], [0.413, 10.182, 5.87], [8.28, 0.438, 9.07], [0.891, 9.768, 16.197], [4.138, 5.215, 8.532], [7.196, 8.347, 6.258], [0.418, 8.011, 10.128], [4.905, 5.911, 13.742], [2.739, 0.608, 10.201], [1.724, 2.586, 14.3], [1.698, 8.156, 9.118], [5.917, 3.657, 12.802], [1.435, 9.415, 8.11], [3.192, 10.084, 6.221], [8.231, 4.339, 5.569], [3.013, 5.791, 10.466], [5.116, 2.912, 7.995], [6.744, 0.899, 8.784], [9.782, 6.787, 12.189], [7.1, 5.345, 6.251], [7.702, 2.66, 7.296], [7.386, 6.855, 8.754], [3.097, 8.491, 9.924], [7.171, 6.848, 5.571], [9.989, 6.736, 10.582], [4.618, 5.991, 9.866], [5.83, 10.195, 12.59], [10.062, 10.415, 12.153], [3.853, 10.016, 9.972], [9.405, 3.231, 13.452], [8.705, 10.466, 11.331], [1.708, 10.411, 6.853], [7.702, 8.119, 7.788], [9.097, 1.572, 5.48], [6.311, 2.52, 13.855], [0.054, 2.493, 14.373], [4.488, 10.1, 8.45], [6.295, 1.896, 7.593], [8.536, 6.712, 9.879], [8.717, 7.358, 14.482], [5.653, 8.899, 6.276], [4.717, 10.113, 6.841], [10.487, 3.394, 6.783], [1.771, 6.638, 8.41], [2.179, 10.316, 15.279], [1.802, 9.669, 13.848], [4.463, 6.704, 24.309], [8.672, 6.8, 20.496], [5.04, 6.599, 18.755], [5.902, 10.207, 22.782], [1.986, 8.086, 16.94], [6.176, 6.719, 20.57], [3.751, 4.808, 18.347], [7.486, 1.416, 20.185], [2.422, 8.356, 20.25], [6.288, 1.718, 18.427], [6.158, 3.111, 20.688], [6.25, 4.836, 18.731], [2.021, 6.706, 24.258], [0.651, 3.206, 22.777], [9.714, 10.205, 24.309], [4.787, 1.456, 22.491], [6.263, 8.33, 18.504], [4.896, 3.221, 19.107], [0.862, 1.427, 18.749], [10.036, 8.456, 22.494], [7.492, 8.495, 20.155], [4.788, 8.455, 22.495], [3.483, 8.075, 18.329], [10.037, 4.956, 22.493], [10.126, 3.175, 18.914], [2.021, 3.206, 24.25], [8.701, 10.226, 20.556], [8.567, 4.954, 23.886], [5.904, 3.205, 22.787], [7.621, 5.013, 20.195], [9.714, 6.705, 24.308], [10.138, 10.222, 19.156], [6.169, 10.25, 20.511], [4.787, 4.954, 22.494], [2.063, 1.453, 22.295], [3.393, 9.555, 16.052], [0.652, 6.706, 22.783], [2.021, 10.209, 24.255], [3.315, 4.953, 23.883], [7.272, 3.208, 24.265], [7.315, 4.951, 22.302], [9.66, 3.233, 16.918], [2.31, 4.918, 20.11], [10.094, 6.808, 19.008], [7.315, 1.461, 22.302], [8.873, 1.282, 18.594], [7.314, 8.455, 22.301], [4.462, 10.205, 24.306], [3.315, 1.454, 23.88], [9.032, 5.114, 18.687], [5.901, 6.704, 22.784], [3.506, 6.593, 20.306], [3.316, 8.454, 23.884], [7.272, 10.209, 24.255], [0.915, 10.23, 20.71], [2.065, 4.957, 22.296], [3.358, 10.14, 20.18], [8.566, 8.455, 23.885], [9.715, 3.204, 24.306], [10.036, 1.455, 22.491], [0.178, 7.06, 16.998], [5.866, 2.89, 15.362], [4.462, 3.203, 24.309], [8.651, 3.181, 20.304], [3.462, 3.276, 20.53], [2.305, 1.482, 20.154], [7.272, 6.706, 24.257], [1.046, 8.596, 18.785], [0.944, 6.666, 20.57], [2.064, 8.455, 22.3], [0.652, 10.206, 22.781], [8.567, 1.455, 23.885], [4.778, 10.224, 18.431], [9.808, 9.469, 14.399], [3.397, 7.839, 13.575], [2.286, 1.411, 15.262], [0.953, 1.741, 11.104], [7.857, 1.857, 16.556], [1.023, 4.814, 18.501], [0.927, 3.246, 20.607], [2.159, 3.961, 15.008], [8.147, 10.293, 15.639], [8.99, 8.544, 18.675], [5.316, 6.556, 16.732], [7.36, 5.878, 12.705], [5.491, 9.011, 13.592], [4.227, 4.872, 15.816], [6.669, 8.228, 15.75], [3.608, 1.732, 18.556], [0.391, 4.997, 16.13], [7.994, 2.491, 13.929]]}, "notes_on_the_results": {"known_limit": "Where our DFT code holds a lanthanide's 4f shell in the core, it uses pslibrary's PAW files with an added f projector. That projector was set by agreement with VASP, so a repeat in VASP isn't wholly independent. "}, "run_times": ["melt and quench of 2 cells with the learned potential PET-MAD, 64 runs (163 atoms): 2,326 to 5,967 s each on 4 vCPUs (AMD EPYC, Intel Xeon).", "r²SCAN relaxation in our DFT code, 128 runs (163 atoms): 181 to 1,067 s each on 16 vCPUs (AMD EPYC, Intel Xeon).", "HSE06 single point in our DFT code, 4 runs (163 atoms): 485 to 1,467 s each on 16 vCPUs (AMD EPYC, Intel Xeon)."]}